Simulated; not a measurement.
{"formula": "SrMnSbO6", "space_group": "P312", "property": "magnetic moments under pressure", "method": {"name": "r²SCAN+U (U = 1.7 eV on Mn), from cells of slightly less and more volume with the shape and atoms relaxed, at 0 K", "program": "dft", "known_error": "In our tests of r²SCAN on three strongly magnetic metals, the net moment's fall with pressure was within 12% of the measured one in two of them, but three times too small in YFe₂, and in 29 crystals whose d ln m/d ln V was 1 or more, another meta-GGA found no magnetic order in half, and typically differed by a factor of two in the rest."}, "notes": ["The values leave out spin–orbit coupling.", "The remaining notes are on the crystal's structure and ground state.", "r²SCAN+U can choose the wrong magnetic order, or give one to a crystal that really has none."], "caution": "The crystal's structure or ground state is in some doubt; see the notes after the results.", "values": {"log_moment_slope_with_log_volume": 0.6, "hydrostatic_bulk_modulus_GPa": 94.2}, "structure": {"cell": {"a": 5.119, "c": 5.425}, "sites": [["Sr", "1a", 0, 0, 0], ["Mn", "1d", "1/3", "2/3", 0.5], ["Sb", "1f", "2/3", "1/3", 0.5], ["O", "6l", 0.0135, 0.3863, 0.2999]], "relaxed_in": "r²SCAN+U (U = 1.7 eV on Mn)", "starting_structure": "a calculated one from the Alexandria database"}, "ground_state": {"method": "r²SCAN+U", "program": "dft", "energy_above_hull_meV_per_atom": 128, "magnetic_order": "ferromagnetic"}, "notes_on_the_results": {"notes": ["With 2% less and more volume (steps of 0.02 in ln V), and the shape and atoms relaxed, in the same magnetic order, the pressure changes by +1.97 and −1.80 GPa, which is a bulk modulus of 94.2 GPa. Each 1% of volume changes a by 0.17% and c by 0.65%.", "The integral of the spin density's size, which is 0.42 μB per atom, changes by −1.20% when squeezed and by +1.19% when stretched, so d ln m/d ln V is 0.60. The net moment doesn't change.", "The remaining notes are on the crystal's structure and ground state.", "The Mn ions lie on a symmetry axis and, by a rough count from the net moment, may have their d level partly filled. Uniform strains that split it led to no clearly lower state, but no run started from a Jahn–Teller distortion that alternates from ion to ion. So r²SCAN+U could have missed a gap that needs such a distortion, or an order of the orbitals or charges.", "The crystal comes out as a metal with its U, which suits insulators: a U favours moments, and an order of charges or orbitals that would open a gap can be missed."]}, "run_times": {"this_property": ["r²SCAN+U relaxation in a fixed cell, 5 runs (9 atoms, 900 k-points, spin-polarised): from 21 s (2 steps) to 37 s (5 steps) on 16 vCPUs (AMD EPYC), summing to 2.2 min."]}}